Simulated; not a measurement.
{"formula": "CaRuVO6", "space_group": "P-31c", "property": "refractive index and optical absorption", "method": {"name": "r²SCAN by independent particles, moved to HSE06's gap, without excitons, local fields, phonons or spin–orbit coupling", "program": "dft", "known_error": "We have no test on magnets, and in our tests on 54 other crystals with direct gaps over 1.2 eV, it missed the refractive index measured below the gap by 3% on average."}, "notes": ["The onsets share the error of HSE06's gap. In our one test on a magnet of a 4d or 5d metal HSE06's gap was about 2 eV wider than the measured one, and in 44 magnetic insulators of 3d metals it missed by 0.7 eV on average.", "The remaining notes are on the crystal's structure and ground state.", "A non-collinear magnetic order, of which none was calculated, may be lower.", "r²SCAN can choose the wrong magnetic order, or give one to a crystal that really has none."], "caution": "Some of these results are doubtful; see the notes after them.", "values": {"refractive_index_at_long_wavelengths": 2.49, "electronic_permittivity": 6.19, "refractive_index_at_589_nm": 2.77, "refractive_index_at_589_nm_by_polarisation": {"across c": 2.95, "along c": 2.38}, "birefringence_at_long_wavelengths": 0.405, "birefringence_at_589_nm": 0.63, "abbe_number": null, "onset_of_direct_absorption_at_1_per_μm_eV": 2.5, "onset_above_band_gap_eV": 0.07, "onset_of_direct_absorption_at_10_per_μm_eV": 2.68, "direct_absorption_at_589_nm_per_μm": 0, "efficiency_of_an_ideal_solar_cell_0.5_μm_thick_by_direct_absorption_percent": 12.3}, "structure": {"cell": {"a": 5.047, "c": 9.973}, "sites": [["Ca", "2b", 0, 0, 0], ["Ru", "2c", "1/3", "2/3", 0.25], ["V", "2d", "2/3", "1/3", 0.25], ["O", "12i", 0.0096, 0.3773, 0.6453]], "relaxed_in": "r²SCAN", "starting_structure": "a calculated one from the Alexandria database"}, "ground_state": {"method": "r²SCAN", "program": "dft", "energy_above_hull_meV_per_atom": 67, "magnetic_order": "antiferromagnetic"}, "notes_on_the_results": {"notes": ["Every transition is moved up by 1.25 eV, which makes the least direct gap 2.46 eV, as in HSE06. The band gap in HSE06 is 2.42 eV, and without phonons nothing is absorbed between the two.", "The transition across r²SCAN's least direct gap is forbidden or nearly so: its Kane energy 2|p|²/m is under 0.01 eV. No transition at that point up to 3.0 eV higher has a mean Kane energy of 1 eV.", "The polarisations' onsets lie close together: their spread, from where one reaches 1 per μm to where all do, is 0.05 eV.", "Up to 9 eV, the mean ε₂, smoothed by 0.1 eV, has peaks of 4.8 at 2.9 eV, 6.4 at 3.8 eV, 6.6 at 4.7 eV and 8.9 at 8.0 eV.", "The mean index rises by 0.5330 from 656 to 486 nm, for an Abbe number of 3.3, which doesn't count, since the crystal absorbs at or near those wavelengths.", "Sunlight (AM1.5G) offers 7.2 mA/cm² above the band gap of 2.42 eV, of which a film 500 nm thick on a mirror, with no reflection at its front, absorbs 6.3. With only the radiative loss of a perfect absorber with that gap, a film's efficiency would be 12.3%. That is as uncertain as the absorption near the edge.", "The shift exceeds the gap that it corrects, so the strength of the absorption near the edge is uncertain. Where that absorption is strong, the index is uncertain too, even at long wavelengths. In a magnet one shift for all transitions is crude, and those within an ion's own shell, which colour many such crystals, are missing. Its magnetic order, with its orbitals, has less symmetry than the given structure, and so adds to any difference between polarisations. Domains, or warmth, would average that part out.", "The order of its spins splits polarisations that the given structure makes alike, so the spread of the onsets is unsure, and the birefringence may owe something to that order.", "The remaining notes are on the crystal's structure and ground state.", "Without a U, the gap in r²SCAN of a compound with moments on an open d shell can be several times too narrow.", "The ground state leaves out spin–orbit coupling, which is strong on Ru, and can change or remove the moments, and with them the order and any gap."]}, "run_times": {"this_property": ["HSE06 single point with band energies (36 atoms, 16 k-points, bands at 8 k-points, spin-polarised): 2.1 min on 16 vCPUs (AMD EPYC).", "r²SCAN single point with independent-particle optics (36 atoms, 128 k-points, 309 bands, k·p interpolation between the k-points, spin-polarised): 3.2 min on 16 vCPUs (AMD EPYC).", "r²SCAN single point with independent-particle optics (36 atoms, 128 k-points, 1 k-point for the optics, 105 empty bands, spin-polarised): 48 s on 16 vCPUs (AMD EPYC).", "Together these used 99 vCPU-minutes."]}}